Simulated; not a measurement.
{"formula": "Sr2CuAu3Zn4", "space_group": "P-4m2", "property": "orbital make-up of the electronic states", "method": {"name": "r²SCAN, with Löwdin's projections of the states", "program": "our DFT code", "known_error": "In our tests on 61 crystals, our DFT code and VASP agreed within 0.05 eV on a centre and 1 point on a share nine times in ten, but another choice of orbitals often changes a share by 10 to 60% of itself, and typically moves a centre by 0.1 eV, or by 0.3 for an early metal's d and 0.7 for a metal's p."}, "notes": ["Our DFT code projects the states on free atoms' orbitals, made orthogonal by Löwdin's method, and our own script averages over energy, so counts and shares are approximate.", "A shell's centre is the mean energy of the middle 80% of its filled states, over all its element's atoms, and its marks are the means around their 10% and 90% points. Its count includes its share of the bonds, so a formally empty shell has one too.", "In our tests against measurement (in arXiv:1505.05245 and arXiv:2007.11150), r²SCAN put the d states of Zn and Cd 1.6 to 3.2 eV too high.", "Energies are from the Fermi level, and states are counted down to −12 eV, or −17 for Zn 3d. A shell may have gaps between its marks, so its centre is a mean and needn't be a level. Weight in a distant band can pull a mark far out, and the centre too.", "Densities of states are of both spins, and are converged to about 5%, except beside narrow peaks and in dips. Those at the Fermi level are averaged over about 0.1 eV, so beside a steep edge they take in its tail.", "The empty d shell of Sr is projected on for the shares, and not for the counts.", "The d shell of Sr is wide enough to take in part of the neighbours' states, so its weight at the Fermi level can be too high.", "These states are calculated without spin–orbit coupling, which would split Au 5d."], "caution": "Some of these results are doubtful; see the notes after them.", "structure": {"cell": {"a": 4.512, "c": 10.148}, "sites": [["Sr", "2g", 0, 0.5, 0.243], ["Cu", "1a", 0, 0, 0], ["Au", "1b", 0.5, 0.5, 0], ["Au", "2g", 0, 0.5, 0.632], ["Zn", "1c", 0.5, 0.5, 0.5], ["Zn", "1d", 0, 0, 0.5], ["Zn", "2g", 0, 0.5, 0.8853]], "relaxed_in": "r²SCAN", "starting_structure": "a calculated one from the Alexandria database"}, "values": {"filled_shells": {"Cu 3d": {"electrons_per_atom": 9.9, "centre_eV": -2.87, "lower_mark_eV": -3.4, "upper_mark_eV": -2.4}, "Au 5d": {"electrons_per_atom": 9.8, "centre_eV": -4.92, "lower_mark_eV": -6.4, "upper_mark_eV": -4.1}, "Zn 3d": {"electrons_per_atom": 10.0, "centre_eV": -7.49, "lower_mark_eV": -7.7, "upper_mark_eV": -6.7}}, "states_at_the_fermi_level_per_eV_per_atom": 0.41, "mean_states_per_eV_per_atom_in_ranges_from_the_fermi_level": {"−1.5 to 0 eV": 0.32, "−0.3 to 0 eV": 0.43, "0 to 0.3 eV": 0.41, "0 to 1.5 eV": 0.44}, "shares_at_the_fermi_level_percent": {"Sr 4d": 27, "Au 5d": 4, "Cu 3d": 2, "Zn 3d": 1, "the rest": 67}, "states_at_the_fermi_level_per_eV_per_atom_of_its_element": {"Sr 4d": 0.54, "Cu 3d": 0.071, "Au 5d": 0.058, "Zn 3d": 0.005}}, "ground_state": {"method": "r²SCAN", "program": "our DFT code", "energy_above_hull_meV_per_atom": 35, "magnetic_order": "none"}, "notes_on_the_results": {"notes": ["Within 1.5 eV of the Fermi level the density of states, per eV and atom and averaged over about 0.1 eV, is highest (0.54) at +0.65 eV. Within 1.5 eV of the Fermi level it is lowest (0.24) at −1.35 eV.", "The rest of the states lies in shells that aren't named, such as most elements' outer s, or in no orbital, as between the atoms. At the Fermi level it is so large that the named shells are a poor description. Most metals' empty p shells aren't projected on, so their neighbours' counts and shares take in part of that weight."]}, "run_times": {"this_property": ["Our DFT code, r²SCAN single point with density of states, 2 runs (10 atoms, 256 k-points, 1,575-point k-mesh for the density of states): 36 to 40 s each on 16 vCPUs (AMD EPYC).", "Of these, the runs added for the analysis of the shells (methods run: r²SCAN) used 11 vCPU-minutes.", "Of these, the runs added for the analysis of the Fermi level (methods run: r²SCAN) used 9.6 vCPU-minutes.", "A calculation may also rest on runs that weren't added for it."]}}